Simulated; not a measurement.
{"formula": "Ba5Pt", "space_group": "Cm", "property": "magnetic ground state among collinear orders", "method": {"name": "r²SCAN", "program": "dft", "known_error": "On metals with no moment on V to Ni or in an f shell in our tests, it told rightly whether a magnet has a net moment or is an antiferromagnet in 4 of 7, gave moments to 7 of 18 that have no magnetic order, and made weak magnets' moments several times too large. Its competing phases and elements may have used any of our builds. Put on one zero, their energies agreed within 0.13 meV per atom in nine of ten, but about one magnetic run in fifty ended in another state."}, "notes": ["The moments are spins alone, and a site's is that within a sphere whose radius is about 0.4 of its atom's shortest bond.", "A label such as Ba1 counts that element's sites, in the structure's order.", "The values leave out spin–orbit coupling."], "caution": "Some of these results are doubtful; see the notes after them.", "values": {"magnetic_order": "antiferromagnetic", "kind_of_order_is_decided_in_this_method": true, "net_moment_μB_per_formula_unit": 0.0, "site_moments_μB": {"Ba1": [0.05, -0.05], "Ba3": [0.07, -0.07]}}, "structure": {"cell": {"a": 15.302, "b": 4.308, "c": 10.036, "beta": 100.99}, "sites": [["Ba", "2a", 0, 0, 0], ["Ba", "2a", 0.1029, 0, 0.4218], ["Ba", "2a", 0.2989, 0, 0.2251], ["Ba", "2a", 0.3939, 0, 0.6118], ["Ba", "2a", 0.7049, 0, 0.7922], ["Pt", "2a", 0.7541, 0, 0.4826]], "relaxed_in": "r²SCAN", "starting_structure": "a calculated one from the Alexandria database"}, "ground_state": {"method": "r²SCAN", "program": "dft", "energy_above_hull_meV_per_atom": 74}, "notes_on_the_results": {"notes": ["By their coarse meshes of k-points, the list's energies can be several meV off.", "Spins are parallel out to 4.31 Å, and opposed in all of the Ba1–Ba3 pairs at 4.68 Å and in all at 4.70 Å. The spins form (001) layers 2.2 to 7.6 Å apart, two up and two down. Only some starts reach its moments, and DFT often gives such a metal moments that the real one lacks, so this one's may not be real.", "This is the lowest state found from six collinear starts. The list's distances and energies, per magnetic atom, are from rougher runs with fewer k-points, on the structure relaxed from parallel spins. With the two compared states relaxed and with the full k-points, this state lies 33 meV per magnetic atom below the state without moments. The atoms that count as magnetic here are 2/5 of the Ba."]}}